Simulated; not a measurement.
{"title": "The residual resistivity of Ir (fcc) with Zn on sites of Ir, 5.8 for each 100 of all its sites", "composition, at.%": {"Ir": 94.2, "Zn": 5.8}, "the perfect crystal": "Ir (fcc), Fm-3m (225)", "series": ["The residual resistivity of Ir (fcc) with Zn on sites of Ir", "The residual resistivity of Ir (fcc) with defects, about 6 for each 100 of all the crystal's sites", "The residual resistivity of metals with Zn on sites of the host, about 6 for each 100 of all the crystal's sites"], "method": "The Kubo–Greenwood formula, summed by our own script on the levels and velocities of plane-wave PAW DFT in VASP 6.6.1, in r²SCAN, PBEsol and LDA, all on structures that PBEsol relaxed at 400 eV on 2×2×2 k-points. Each method has one self-consistent run on each cell, on 8 other inequivalent k-points, at 400 eV, with a Gaussian smearing of 0.1 eV and the PBE PAW datasets Zn and Ir. The runs have no spin, and no moments were tried. A periodic cell conducts perfectly by itself, so each one's conductivity, as a mean over directions, was summed with an added scattering rate η of 0.1 to 0.5 eV (a Lorentzian's half width), and fitted to 1/(ρ + aη) + cη. The result is the cells' mean ρ, and the extrapolation is our own. The atoms are at rest, so it leaves out phonons, as well as grain boundaries, surfaces, spin–orbit coupling and localisation beyond the cell.", "structures found by": "Three supercells of different shapes each had 208 Ir sites. In each, 12 random Ir atoms were replaced by Zn. Each cell was shaken and relaxed on the learned potential PET-MAD, and PBEsol then relaxed its atoms and its cell. The disorder is frozen in, and wasn't annealed. We didn't calculate whether the crystal would hold so much, or would hold it in this form, so a real film may instead have other defects, clusters or a second phase.", "our tests": "We compared about 680 of our results with about 3 defects for each 100 sites, in PBEsol, with the dilute limit by another method and program, which they needn't match exactly. In hosts with ample carriers, about 530 defects with no spin gave a median of 0.99 times that limit, with four fifths between 0.78 and 1.22 times, and all between 0.3 and 2.5. Another 70 weak scatterers, whose limit is under 5 µΩ·cm, gave 0.8 to 2.3 times, and 34 that were run with spin 0.2 to 1.9. In semimetals and other hosts with few carriers, 46 gave 0.1 to 3.3 times. That leaves out the cases that we call unresolved and ten whose guests lay in another place, and no larger amount was compared. The functionals share these errors, so their spread is no bound on them.", "lab check": "This method narrowly passed its lab check on crystals. r²SCAN (or PBEsol, for three with moments) was off by a factor of 1.32 on average, where our limit for passing is 1.35, against the measured residual resistivities of 21 crystals with 2 to 26% of vacancies or solutes. It gave 0.6 to 1.3 times the measured value, but 3.5 times for one nitride whose perfect crystal is unstable. It put in the right order all ten pairs that differ only in amount, and whose measured values differ by over 20%. None had interstitials or exchanged atoms, and none was of NiAl, TiN, Ru, Mo, Rh or Ir.", "results": {"r²SCAN": {"the residual resistivity, in µΩ·cm": 23.6, "the same from each cell alone, µΩ·cm": [23.5, 24.8, 22.6], "the same from η of 0.2 to 0.6 eV, µΩ·cm": 24.5, "the same for the perfect crystal, which should give zero, µΩ·cm": 0.1, "states at the Fermi level, per eV and atom": 0.84, "the perfect crystal's states there": 0.81}, "PBEsol": {"the residual resistivity, in µΩ·cm": 23.4, "the same from each cell alone, µΩ·cm": [23.3, 24.7, 22.1], "the same from η of 0.2 to 0.6 eV, µΩ·cm": 24.2, "the same for the perfect crystal, which should give zero, µΩ·cm": 0.1, "states at the Fermi level, per eV and atom": 0.89, "the perfect crystal's states there": 0.84}, "LDA": {"the residual resistivity, in µΩ·cm": 23.2, "the same from each cell alone, µΩ·cm": [23.1, 24.5, 22.1], "the same from η of 0.2 to 0.6 eV, µΩ·cm": 24.1, "the same for the perfect crystal, which should give zero, µΩ·cm": 0.1, "states at the Fermi level, per eV and atom": 0.88, "the perfect crystal's states there": 0.84}}, "the methods' range, as % of their mean": 2, "the resistivity over the number of defects for each 100 of all the sites, µΩ·cm": {"r²SCAN": 4.1, "PBEsol": 4.1, "LDA": 4.0}, "each element's rough share of the states at the Fermi level within the atoms' spheres, in r²SCAN, %": {"Ir": 99, "Zn": 1}, "the relaxed cells, in PBEsol": {"density, g/cm³": 21.8, "the perfect crystal's density, g/cm³": 22.6, "swelling over the perfect crystal with as many sites, % by volume (unsure by 0.5 points or more)": -0.2, "the largest principal strain of any cell against the perfect crystal, at equal volumes, % (unsure by up to 2 points)": 0.0, "rms move of the atoms from their sites, Å": 0.01, "shortest and typical distance from an atom of the first element to the nearest of the second, Å": {"Zn–Zn": [2.68, 3.44], "Zn–Ir": [2.69, 2.7], "Ir–Ir": [2.66, 2.69]}}, "the first cell": {"vectors, Å": [[3.836, -9.577, 9.58], [3.831, -7.661, -11.493], [13.41, 5.743, 0.003]], "atoms, Å": [["Zn", 17.23, -11.5, -1.91], ["Zn", 9.59, -7.67, -5.75], ["Zn", 11.52, -11.48, 0.0], ["Zn", 15.33, -7.66, 0.0], ["Zn", 13.42, -11.5, 1.92], ["Zn", 7.67, -3.82, -7.66], ["Zn", 5.74, -9.57, -3.83], ["Zn", 15.33, -0.01, -3.81], ["Zn", 15.32, 0.0, -0.01], ["Zn", 7.67, -1.92, -1.92], ["Zn", 7.68, -3.83, 3.84], ["Zn", 9.57, -3.82, 5.75], ["Ir", 17.23, -3.83, -9.57], ["Ir", 17.24, -5.76, -7.66], ["Ir", 17.26, -7.65, -5.75], ["Ir", 15.32, -11.49, -3.83], ["Ir", 17.25, -9.57, -3.84], ["Ir", 19.17, -7.66, -3.82], ["Ir", 15.33, -13.42, -1.91], ["Ir", 19.16, -9.58, -1.91], ["Ir", 11.5, -5.74, -9.58], ["Ir", 13.41, -3.84, -9.56], ["Ir", 15.33, -1.91, -9.57], ["Ir", 9.58, -9.58, -7.67], ["Ir", 11.49, -7.67, -7.67], ["Ir", 13.4, -5.76, -7.65], ["Ir", 15.33, -3.83, -7.67], ["Ir", 9.59, -11.48, -5.74], ["Ir", 11.5, -9.56, -5.75], ["Ir", 13.4, -7.67, -5.75], ["Ir", 15.33, -5.74, -5.73], ["Ir", 17.24, -3.84, -5.75], ["Ir", 9.6, -13.42, -3.83], ["Ir", 11.49, -11.49, -3.81], ["Ir", 13.42, -9.57, -3.81], ["Ir", 15.32, -7.67, -3.82], ["Ir", 17.24, -5.75, -3.82], ["Ir", 9.57, -15.32, -1.91], ["Ir", 11.5, -13.41, -1.91], ["Ir", 13.44, -11.5, -1.93], ["Ir", 15.33, -9.57, -1.91], ["Ir", 17.25, -7.67, -1.91], ["Ir", 15.32, -11.48, 0.0], ["Ir", 17.24, -9.58, 0.01], ["Ir", 19.15, -7.67, 0.01], ["Ir", 5.74, -7.67, -9.59], ["Ir", 7.65, -5.74, -9.57], ["Ir", 9.59, -3.84, -9.59], ["Ir", 5.76, -9.57, -7.65], ["Ir", 7.67, -7.64, -7.65], ["Ir", 9.58, -5.74, -7.66], ["Ir", 11.49, -3.85, -7.67], ["Ir", 13.38, -1.91, -7.66], ["Ir", 15.32, 0.0, -7.65], ["Ir", 5.76, -11.5, -5.75], ["Ir", 7.67, -9.58, -5.74], ["Ir", 11.49, -5.75, -5.74], ["Ir", 13.41, -3.84, -5.75], ["Ir", 15.32, -1.94, -5.75], ["Ir", 7.67, -11.48, -3.83], ["Ir", 9.57, -9.58, -3.83], ["Ir", 11.5, -7.67, -3.83], ["Ir", 13.42, -5.75, -3.82], ["Ir", 15.34, -3.83, -3.83], ["Ir", 7.66, -13.41, -1.91], ["Ir", 9.57, -11.5, -1.92], ["Ir", 11.5, -9.58, -1.93], ["Ir", 13.41, -7.66, -1.91], ["Ir", 15.34, -5.74, -1.92], ["Ir", 17.24, -3.83, -1.9], ["Ir", 7.66, -15.33, 0.01], ["Ir", 9.57, -13.41, 0.0], ["Ir", 13.43, -9.56, 0.01], ["Ir", 17.25, -5.74, 0.0], ["Ir", 15.33, -9.58, 1.92], ["Ir", 17.25, -7.66, 1.93], ["Ir", 3.83, -7.66, -7.65], ["Ir", 5.75, -5.76, -7.67], ["Ir", 5.75, -7.67, -5.76], ["Ir", 7.65, -5.75, -5.74], ["Ir", 9.57, -3.85, -5.74], ["Ir", 11.5, -1.92, -5.75], ["Ir", 13.41, 0.0, -5.74], ["Ir", 7.66, -7.66, -3.83], ["Ir", 9.58, -5.74, -3.83], ["Ir", 11.49, -3.84, -3.83], ["Ir", 13.41, -1.92, -3.82], ["Ir", 5.76, -11.5, -1.92], ["Ir", 7.67, -9.56, -1.91], ["Ir", 9.58, -7.66, -1.93], ["Ir", 11.51, -5.77, -1.92], ["Ir", 13.39, -3.84, -1.91], ["Ir", 15.32, -1.94, -1.92], ["Ir", 7.68, -11.48, -0.01], ["Ir", 9.58, -9.57, 0.0], ["Ir", 11.51, -7.69, 0.01], ["Ir", 13.41, -5.76, 0.0], ["Ir", 15.31, -3.83, 0.02], ["Ir", 7.68, -13.41, 1.92], ["Ir", 9.58, -11.5, 1.92], ["Ir", 11.49, -9.58, 1.92], ["Ir", 13.41, -7.68, 1.92], ["Ir", 15.33, -5.74, 1.92], ["Ir", 17.25, -3.83, 1.91], ["Ir", 13.42, -9.56, 3.86], ["Ir", 15.33, -7.66, 3.82], ["Ir", 17.24, -5.76, 3.82], ["Ir", 3.84, -5.75, -5.75], ["Ir", 5.74, -3.83, -5.74], ["Ir", 7.66, -1.91, -5.73], ["Ir", 3.83, -7.65, -3.83], ["Ir", 5.74, -5.76, -3.84], ["Ir", 7.66, -3.84, -3.85], ["Ir", 9.58, -1.92, -3.85], ["Ir", 11.5, 0.0, -3.83], ["Ir", 13.41, 1.92, -3.82], ["Ir", 5.74, -7.65, -1.91], ["Ir", 7.66, -5.74, -1.91], ["Ir", 9.58, -3.84, -1.92], ["Ir", 11.49, -1.91, -1.92], ["Ir", 13.39, 0.0, -1.91], ["Ir", 5.75, -9.59, 0.0], ["Ir", 7.66, -7.67, -0.01], ["Ir", 9.59, -5.74, 0.0], ["Ir", 11.5, -3.83, 0.0], ["Ir", 13.41, -1.92, 0.0], ["Ir", 5.76, -11.49, 1.92], ["Ir", 7.67, -9.57, 1.92], ["Ir", 9.58, -7.66, 1.92], ["Ir", 11.49, -5.76, 1.93], ["Ir", 13.41, -3.84, 1.91], ["Ir", 15.33, -1.92, 1.92], ["Ir", 7.68, -11.5, 3.83], ["Ir", 9.59, -9.58, 3.83], ["Ir", 11.49, -7.66, 3.84], ["Ir", 13.41, -5.75, 3.83], ["Ir", 15.33, -3.83, 3.84], ["Ir", 13.42, -7.67, 5.75], ["Ir", 15.33, -5.74, 5.75], ["Ir", 17.25, -3.83, 5.75], ["Ir", 1.92, -3.83, -5.74], ["Ir", 3.83, -3.84, -3.83], ["Ir", 5.74, -1.91, -3.83], ["Ir", 7.65, -0.01, -3.83], ["Ir", 3.85, -5.75, -1.91], ["Ir", 5.74, -3.83, -1.91], ["Ir", 9.59, 0.0, -1.91], ["Ir", 11.5, 1.92, -1.91], ["Ir", 13.4, 3.82, -1.92], ["Ir", 3.84, -7.67, -0.01], ["Ir", 5.74, -5.74, 0.02], ["Ir", 7.67, -3.84, 0.03], ["Ir", 9.6, -1.93, 0.0], ["Ir", 11.5, 0.0, 0.01], ["Ir", 13.41, 1.91, 0.0], ["Ir", 5.76, -7.67, 1.92], ["Ir", 7.66, -5.76, 1.9], ["Ir", 9.59, -3.83, 1.93], ["Ir", 11.5, -1.92, 1.93], ["Ir", 13.41, 0.0, 1.92], ["Ir", 5.74, -9.58, 3.84], ["Ir", 7.67, -7.64, 3.83], ["Ir", 9.58, -5.76, 3.84], ["Ir", 11.49, -3.83, 3.83], ["Ir", 13.4, -1.92, 3.83], ["Ir", 15.33, -0.01, 3.81], ["Ir", 5.77, -11.5, 5.74], ["Ir", 7.67, -9.56, 5.76], ["Ir", 9.59, -7.65, 5.75], ["Ir", 11.5, -5.75, 5.76], ["Ir", 13.39, -3.84, 5.77], ["Ir", 15.32, -1.92, 5.74], ["Ir", 11.51, -7.69, 7.67], ["Ir", 13.41, -5.76, 7.66], ["Ir", 15.33, -3.83, 7.67], ["Ir", 1.93, -3.8, -1.92], ["Ir", 3.85, -1.91, -1.91], ["Ir", 5.74, 0.02, -1.91], ["Ir", 3.83, -3.83, 0.0], ["Ir", 5.75, -1.92, 0.0], ["Ir", 7.66, -0.01, 0.0], ["Ir", 9.58, 1.92, 0.0], ["Ir", 11.5, 3.83, 0.0], ["Ir", 3.84, -5.75, 1.91], ["Ir", 5.74, -3.84, 1.91], ["Ir", 7.66, -1.91, 1.9], ["Ir", 9.59, 0.0, 1.9], ["Ir", 11.5, 1.93, 1.92], ["Ir", 3.83, -7.66, 3.82], ["Ir", 5.74, -5.75, 3.83], ["Ir", 9.58, -1.89, 3.82], ["Ir", 11.49, 0.01, 3.84], ["Ir", 5.75, -7.66, 5.74], ["Ir", 7.66, -5.76, 5.75], ["Ir", 11.5, -1.91, 5.75], ["Ir", 5.74, -9.59, 7.66], ["Ir", 7.65, -7.65, 7.67], ["Ir", 9.59, -5.76, 7.67], ["Ir", 1.91, -1.93, 0.0], ["Ir", 3.84, 0.01, 0.0], ["Ir", 5.74, 1.91, 0.01], ["Ir", 1.92, -3.82, 1.92], ["Ir", 3.83, -1.91, 1.92], ["Ir", 5.75, 0.01, 1.92], ["Ir", 3.85, -3.83, 3.83], ["Ir", 3.83, -5.75, 5.75], ["Ir", 3.83, -7.66, 7.66], ["Ir", 21.07, -11.5, -1.91]]}, "run_times": ["relaxations with the learned potential PET-MAD, and not DFT, 4 runs (208 atoms): 15 to 32 s each on 4 vCPUs (AMD EPYC, Intel Xeon).", "PBEsol relaxation, in VASP, 4 runs (208 atoms): 1,807 to 2,702 s each on 32 vCPUs (AMD EPYC).", "r²SCAN single point with optical matrix elements, in VASP, 6 runs (208 atoms): 3,081 to 8,367 s each on 32 vCPUs (AMD EPYC, Intel Xeon).", "PBEsol single point with optical matrix elements, in VASP, 6 runs (208 atoms): 2,370 to 6,004 s each on 32 vCPUs (AMD EPYC, Intel Xeon).", "LDA single point with optical matrix elements, in VASP, 6 runs (208 atoms): 1,721 to 7,584 s each on 32 vCPUs (AMD EPYC, Intel Xeon)."]}